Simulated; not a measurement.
{"formula": "VIr6Al5", "space_group": "Immm", "property": "altermagnetism and spin splitting", "method": {"name": "r²SCAN", "program": "dft", "known_error": "Its classing of a given order agreed with a second analysis for all 137 antiferromagnets in our tests, so it is as sure as the calculated order and structure."}, "notes": ["The values leave out spin–orbit coupling.", "The remaining notes are on the crystal's structure and ground state.", "r²SCAN can give a metal moments that are too large, or that the real one lacks, and can choose the wrong order."], "structure": {"cell": {"a": 4.245, "b": 6.015, "c": 12.748}, "sites": [["V", "2a", 0, 0, 0], ["Ir", "4h", 0, 0.2441, 0.5], ["Ir", "8l", 0, 0.2531, 0.1686], ["Al", "2d", 0.5, 0, 0.5], ["Al", "4i", 0, 0, 0.3323], ["Al", "4j", 0.5, 0, 0.163]], "relaxed_in": "r²SCAN", "starting_structure": "a calculated one from the Alexandria database"}, "values": {"is_altermagnet": false, "largest_spin_moment_within_a_sphere_μB": 1.78}, "ground_state": {"method": "r²SCAN", "program": "dft", "energy_above_hull_meV_per_atom": 35, "magnetic_order": "antiferromagnetic"}, "notes_on_the_results": {"notes": ["In the calculated order, spins are opposed in all of the V–V pairs at 4.24 Å and in all at 6.01 Å. The real crystal's pattern can be another.", "It isn't an altermagnet, since a translation takes one spin's atoms to the other's, which makes the two spins' bands the same at every k-point. None of the orders that were searched is one."]}}